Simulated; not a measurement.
{"formula": "LaCo2Al9", "space_group": "P6/mmm", "property": "Bader charges", "method": {"name": "r²SCAN, with Bader's analysis of the density", "program": "our DFT code", "known_error": "In our tests on over 100 crystals, our DFT code's and VASP's mean charges of an element differed by 0.01 e in the median, and by about 0.3 e at most, in perchlorates, where our DFT code's match a calculation with all the electrons."}, "notes": ["Sites are numbered by element in the order of the structure's list, and are given only where an element's atoms differ by 0.05 e or more.", "A Bader charge is not an oxidation state: in a salt it's usually smaller, and in an alloy it also counts how the atoms share the space.", "Our own script averages the atoms' charges, and gives any maximum of the density on a bond between two like atoms of a non-metal or metalloid to those atoms.", "Electrons between the atoms, as in an electride, count as an atom's unless the density has a maximum there."], "values": {"mean_charges_e": {"La": 1.39, "Co": -5.29, "Al": 1.02}, "charges_of_unlike_sites_e": {"Al1": 1.59, "Al2": 0.74}, "mean_basin_volumes_Å3": {"La": 25.2, "Co": 34.2, "Al": 12.3}}, "structure": {"cell": {"a": 7.784, "c": 3.899}, "sites": [["La", "1a", 0, 0, 0], ["Co", "2c", "1/3", "2/3", 0], ["Al", "3f", 0.5, 0, 0], ["Al", "6m", 0.2137, 0.4274, 0.5]], "relaxed_in": "r²SCAN", "starting_structure": "a calculated one, made by putting other elements into a structure from the Materials Project or the Crystallography Open Database and relaxing it with the learned potential PET-OMat"}, "ground_state": {"method": "r²SCAN", "program": "our DFT code", "energy_above_hull_meV_per_atom": 0, "magnetic_order": "none"}, "run_times": {"this_property": ["Our DFT code, r²SCAN single point with Bader charges (12 atoms, 637 k-points): 39 s on 4 vCPUs (AMD EPYC)."]}}